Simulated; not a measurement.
{"formula": "Y11Au4In9", "space_group": "Cmmm", "property": "relaxed structure and formation energy", "method": {"name": "r²SCAN", "program": "our DFT code", "known_error": "On alloys and other crystals with few anions or none in our tests, it missed measured formation enthalpies by 0.05 eV per atom and volumes by 1.5% on average. Its competing phases and elements may have used any of our builds. Put on one zero, their energies agreed within 0.13 meV per atom in nine of ten, but about one magnetic run in fifty ended in another state."}, "notes": ["A learned potential took the relaxation's first steps, and DFT finished it. No distortion of lower symmetry was looked for, except any that an order of spins or orbitals brings, so the crystal may be unstable against one.", "The values with spin–orbit coupling rest on a further run, with no atom moved and the spins started along c. All the others leave it out. In our tests on six compounds, our DFT code and VASP differed by 0.01 eV per atom on average in the coupling's effect on the formation energy.", "The hull is built from a list of measured and predicted phases of these elements, in the same method. Most of those were relaxed by a learned potential and then loosely by DFT, which in a few left the potential's cell as it was.", "In our tests the cohesive energies of 22 transition metals missed by 0.4 eV per atom on average, and a compound carries its elements' errors in proportion.", "The states at the Fermi level are averaged over about 0.1 eV.", "A label such as Y1 counts that element's sites, in the structure's order.", "The formation energy is relative to hcp Y (ferromagnetic in r²SCAN, unlike the real metal; the moments lower that metal by about 40 meV per Y atom), fcc Au and tetragonal In.", "Our list of phases has no other structure of this formula, so none was compared."], "caution": "Some of these results are doubtful; see the notes after them.", "structure": {"cell": {"a": 14.668, "b": 22.12, "c": 3.726}, "sites": [["Y", "2a", 0, 0, 0], ["Y", "4g", 0.3038, 0, 0], ["Y", "4i", 0, 0.1611, 0], ["Y", "4i", 0, 0.3692, 0], ["Y", "8p", 0.2406, 0.1724, 0], ["Au", "8q", 0.1512, 0.3999, 0.5], ["In", "2c", 0.5, 0, 0.5], ["In", "8q", 0.106, 0.2609, 0.5], ["In", "8q", 0.1413, 0.0726, 0.5]], "relaxed_in": "r²SCAN", "before_relaxation": {"source": "a calculated one from the Alexandria database", "space_group": "Cmmm", "cell": {"a": 14.741, "b": 22.243, "c": 3.734}, "sites": [["Y", "2a", 0, 0, 0], ["Y", "4g", 0.3026, 0, 0], ["Y", "4i", 0, 0.161, 0], ["Y", "4i", 0, 0.3693, 0], ["Y", "8p", 0.2398, 0.1727, 0], ["Au", "8q", 0.1514, 0.3999, 0.5], ["In", "2c", 0.5, 0, 0.5], ["In", "8q", 0.106, 0.2608, 0.5], ["In", "8q", 0.1402, 0.0731, 0.5]]}}, "values": {"formation_energy_eV_per_atom": -0.759, "energy_above_hull_meV_per_atom": 0, "cohesive_energy_eV_per_atom": 4.12, "band_gap_eV": 0.0, "states_at_fermi_level_per_eV_per_atom": 0.51, "unenhanced_sommerfeld_coefficient_mJ_per_K2_per_mol_of_atoms": 1.2, "density_g_per_cm3": 7.69, "volume_Å3_per_atom": 25.19, "magnetic_order": "ferromagnetic", "kind_of_order_is_decided_in_this_method": false, "net_moment_μB_per_formula_unit": 0.33, "formation_energy_with_spin_orbit_eV_per_atom": -0.775, "band_gap_with_spin_orbit_eV": 0.0, "states_at_fermi_level_with_spin_orbit_per_eV_per_atom": 0.5, "dimensions_of_bonding": 3, "is_polar": false, "nearest_neighbours_Å": {"Y–Au": 2.92, "Au–In": 3.11, "In–In": 3.11, "Y–In": 3.22}, "neighbours": {"Y1": "8 In at 3.22 Å and 4 Y (2 at 3.56 and 2 at 3.73 Å) [cuboctahedron]", "Y2 and Y4": "4 Au at 2.97 Å and 6 In at 3.41 to 3.44 Å", "Y3": "8 In (4 at 3.28 and 4 at 3.41 Å) and 5 Y (2 at 3.54, 1 at 3.56 and 2 at 3.73 Å)", "Y5": "2 Au at 2.92 Å (79° apart), 6 In (2 at 3.24, 2 at 3.27 and 2 at 3.35 Å) and 2 Y at 3.45 and 3.54 Å", "Au": "6 Y (2 at 2.92 and 4 at 2.97 Å) and 3 In (1 at 3.11, 1 at 3.13 and 1 at 3.15 Å)", "In1": "4 Au at 3.13 Å, 8 Y (4 at 3.43 and 4 at 3.44 Å) and 2 In at 3.73 Å", "In2": "3 In (1 at 3.11 and 2 at 3.73 Å), 1 Au at 3.15 Å and 8 Y at 3.27 to 3.41 Å", "In3": "1 Au at 3.11 Å, 3 In (1 at 3.21 and 2 at 3.73 Å) and 8 Y at 3.22 to 3.43 Å"}, "shortest_distances_of_other_pairs_Å": {"Au–Au": 3.73}, "lowest_mixture_of_other_formulas": [{"formula": "Y5Au2In4", "space_group": "Pbam", "share_of_atoms": 0.917, "formation_energy_eV_per_atom": -0.771, "structure_is_by_analogy": true}, {"formula": "YIn", "space_group": "Cmcm", "share_of_atoms": 0.083, "formation_energy_eV_per_atom": -0.621, "structure_is_by_analogy": true}], "energy_above_that_mixture_meV_per_atom": 0}, "notes_on_the_results": {"notes": ["The YIn in the mixture lies 17 meV per atom below a measured form, which is in space group Pm-3m (COD 1539397).", "The relaxed crystal is itself among the listed phases, one from Alexandria.", "The magnetic order is undecided, since the lowest states are too close to rank with confidence. DFT often gives a metal weak moments that the real one lacks, so this one's may not be real."]}, "run_times": {"relaxation_and_ground_state": ["The learned potential PET-MAD, first guess at the structure, which DFT may not use (24 atoms): 15 s on 4 vCPUs (AMD EPYC).", "Our DFT code, r²SCAN single point, 2 runs (24 atoms): 27 s (56 k-points, light settings) and 88 s (18 k-points, spin-polarised) on 4 vCPUs.", "Our DFT code, r²SCAN single point, 12 runs: from 20 s (24 atoms, 80 k-points, spin-polarised, light settings) to 5.8 min (48 atoms, 45 k-points, spin-polarised, light settings) on 16 vCPUs, summing to 15 min.", "Our DFT code, r²SCAN relaxation (24 atoms, 64 k-points, spin-polarised, 4 steps): 89 s on 16 vCPUs (Intel Xeon).", "Our DFT code, r²SCAN single point with band energies (24 atoms, 168 k-points, bands at 94 k-points, spin-polarised): 2.4 min on 16 vCPUs (AMD EPYC).", "Our DFT code, r²SCAN single point with density of states (24 atoms, 32 k-points, 256-point k-mesh for the density of states, spin-polarised): 38 s on 16 vCPUs (AMD EPYC).", "Our DFT code, r²SCAN+SOC single point with density of states (24 atoms, 32 k-points, 256-point k-mesh for the density of states): 3.0 min on 16 vCPUs (AMD EPYC).", "Together these used 6.3 vCPU-hours."]}}